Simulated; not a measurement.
{"formula": "P4N4F8", "space_group": "P2_1/c", "property": "refractive index and optical absorption", "method": {"name": "r²SCAN+rVV10 by independent particles, moved to HSE06's gap, without excitons, local fields, phonons or spin–orbit coupling", "program": "dft", "known_error": "In our tests on three crystals of molecules or rare-gas atoms the refractive index was 6 to 9% too high, partly because their relaxed cells are denser than the measured ones."}, "notes": ["The onsets rest on HSE06's gap, which is too narrow in such crystals, and leave out excitons, which lower a real edge and so take back much of that error, or reverse it. In our two tests, that gap lay 0.3 and 0.4 eV above the measured edge of absorption.", "The remaining notes are on the crystal's structure and ground state.", "In a crystal of molecules, the gap in r²SCAN+rVV10 was typically 35 to 45% narrower than by G₀W₀ in our tests."], "caution": "The crystal's structure or ground state is in some doubt; see the notes after the results.", "values": {"refractive_index_at_long_wavelengths": 1.53, "electronic_permittivity": 2.33, "refractive_index_at_589_nm": 1.54, "refractive_index_at_589_nm_by_polarisation": {"at 25° from a": 1.49, "along b": 1.54, "at 44° from c": 1.58}, "birefringence_at_long_wavelengths": 0.093, "birefringence_at_589_nm": 0.098, "abbe_number": 72, "onset_of_direct_absorption_at_1_per_μm_eV": 7.93, "onset_above_band_gap_eV": 0.82, "onset_of_direct_absorption_at_10_per_μm_eV": 9.11, "direct_absorption_at_589_nm_per_μm": 0, "efficiency_of_an_ideal_solar_cell_0.5_μm_thick_by_direct_absorption_percent": 0.0}, "measured": ["Measured: refractive index 1.428 (at 589 nm, middle principal value, 293 K).", "Measured: refractive index 1.428 (monoclinic, single crystal, middle principal value).", "Measured: refractive index 1.463 (monoclinic, single crystal, greatest principal value).", "Measured: refractive index 1.37 (at 589 nm, least principal value)."], "structure": {"cell": {"a": 4.677, "b": 13.396, "c": 7.214, "beta": 108.86}, "sites": [["P", "4e", 0.0609, 0.1206, 0.189], ["P", "4e", 0.3528, 0.5713, 0.7109], ["N", "4e", 0.2155, 0.6101, 0.4987], ["N", "4e", 0.2816, 0.0333, 0.277], ["F", "4e", 0.0588, 0.6585, 0.1493], ["F", "4e", 0.2507, 0.2118, 0.1706], ["F", "4e", 0.3094, 0.6498, 0.855], ["F", "4e", 0.3009, 0.0781, 0.7392]], "relaxed_in": "r²SCAN+rVV10", "starting_structure": "a measured one from the Crystallography Open Database"}, "ground_state": {"method": "r²SCAN+rVV10", "program": "dft", "energy_above_hull_meV_per_atom": 0, "magnetic_order": "none"}, "notes_on_the_results": {"notes": ["Every transition is moved up by 1.11 eV, which makes the least direct gap 7.37 eV, as in HSE06. The band gap in HSE06 is 7.11 eV, and without phonons nothing is absorbed between the two.", "The transition across r²SCAN+rVV10's least direct gap, at Γ, is forbidden or nearly so: its Kane energy 2|p|²/m is under 0.01 eV. The first transition at that point whose mean Kane energy is 1 eV or more lies 1.34 eV higher.", "Direct absorption that is under 1 per μm, but can still matter in a thick piece, begins at the least direct gap of 7.37 eV.", "Some polarisation reaches 1 per μm at 7.89 eV, and at 8.52 eV all of them do, a spread of 0.63 eV. The first polarisation lies at 32° from c and the last at 25° from a, 78° apart. In between, the strongest absorption falls back to 1.6 per μm, at 8.12 eV.", "Up to 14 eV, the mean ε₂, smoothed by 0.1 eV, has peaks of 4.4 at 9.4 eV and 6.0 at 10.2 eV.", "The remaining notes are on the crystal's structure and ground state.", "Its volume ends 14% smaller and its cell's a ends 9% shorter than in the measured structure from which it began. The calculation leaves out thermal and zero-point expansion."]}, "run_times": {"this_property": ["HSE06 single point with band energies (32 atoms, 12 k-points, bands at 4 k-points): 18 s on 16 vCPUs (AMD EPYC).", "r²SCAN+rVV10 single point with independent-particle optics (32 atoms, 48 k-points, 24-point k-mesh for the optics, 195 bands, k·p interpolation between the k-points): 24 s on 16 vCPUs (AMD EPYC).", "r²SCAN+rVV10 single point with independent-particle optics (32 atoms, 48 k-points, 1 k-point for the optics, 65 empty bands): 35 s on 16 vCPUs (Intel Xeon).", "Together these used 21 vCPU-minutes."]}}